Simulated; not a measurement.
{"formula": "Nb2VGe2", "space_group": "P4/mbm", "property": "plasma frequency and Fermi velocity", "method": {"name": "r²SCAN", "program": "The DFT code and BoltzTraP2 26.3.1", "known_error": "In our tests on 28 metals, its plasma frequencies missed the measured ones by 13% in the median and were mostly too high, most of all in the magnets Fe and FeSn, at 1.7 and 2.6 times the measured."}, "notes": ["BoltzTraP2 interpolated the bands from 832 irreducible k-points. The sums over the Fermi surface are at 300 K, without spin–orbit coupling. The plasma frequency is Drude's, unscreened. All electrons are taken to have one mean free path λ, which isn't calculated. Correlations that make electrons heavier are left out.", "These are the figures of the magnetic order that is given, and can change much with that order.", "The remaining notes are on the crystal's structure and ground state.", "r²SCAN can give a metal moments that are too large, or that the real one lacks, and can choose the wrong order."], "structure": {"cell": {"a": 6.656, "c": 3.609}, "sites": [["Nb", "4g", 0.1686, 0.6686, 0], ["V", "2b", 0, 0, 0.5], ["Ge", "4h", 0.3649, 0.8649, 0.5]], "relaxed_in": "r²SCAN", "starting_structure": "a calculated one from the Alexandria database"}, "values": {"plasma_frequency_eV": 2.89, "rms_fermi_velocity_1e5_m_per_s": 3.6, "resistivity_times_mean_free_path_1e-16_ohm_m2": 22.5, "lowest_plasma_frequency_eV": 2.81, "highest_plasma_frequency_eV": 3.04, "resistivity_times_mean_free_path_along_best_axis_1e-16_ohm_m2": 19.3, "resistivity_times_mean_free_path_along_worst_axis_1e-16_ohm_m2": 24.4, "spin_polarisation_of_current_percent": 51}, "ground_state": {"method": "r²SCAN", "program": "dft", "energy_above_hull_meV_per_atom": 77, "magnetic_order": "ferromagnetic"}, "notes_on_the_results": {"notes": ["The plasma frequency is 2.81 eV in the ab plane and 3.04 along c, with a root mean square of 2.89.", "The resistivity times λ is 24.4 × 10⁻¹⁶ Ω m² in the ab plane and 19.3 along c, with a harmonic mean of 22.5.", "The mean plasma frequency is 2.51 eV for the majority spin and 1.43 eV for the minority spin, which add in squares. In these sums the two spins have 0.26 and 0.14 states per eV and atom, with root-mean-square velocities of 3.86 and 3.04 × 10⁵ m/s. With one relaxation time, the current's spin polarisation is 51%, in favour of the majority spin."]}, "run_times": {"this_property": ["r²SCAN single point with band energies, 8 runs (10 atoms, 576 k-points, spin-polarised): from 12 s (bands at 60 k-points) to 30 s (bands at 140 k-points) on 16 vCPUs, summing to 2.8 min.", "BoltzTraP2, band interpolation and Boltzmann transport, 4 runs (10 atoms, 13 bands): from 4 s (60 irreducible k-points) to 9 s (832 irreducible k-points) on 4 vCPUs (Intel Xeon), summing to 22 s.", "Together these used 45 vCPU-minutes."]}}